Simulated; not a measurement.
{"formula": "La3AgSn", "space_group": "C2/m", "property": "orbital make-up of the electronic states", "method": {"name": "r²SCAN, with Löwdin's projections of the states", "program": "our DFT code", "known_error": "In our tests on 61 crystals, our DFT code and VASP agreed within 0.05 eV on a centre and 1 point on a share nine times in ten, but another choice of orbitals often changes a share by 10 to 60% of itself, and typically moves a centre by 0.1 eV, or by 0.3 for an early metal's d and 0.7 for a metal's p."}, "notes": ["Our DFT code projects the states on free atoms' orbitals, made orthogonal by Löwdin's method, and our own script averages over energy, so counts and shares are approximate.", "A shell's centre is the mean energy of the middle 80% of its filled states, over all its element's atoms, and its marks are the means around their 10% and 90% points. Its count includes its share of the bonds, so a formally empty shell has one too.", "Energies are from the Fermi level, and states are counted down to −12 eV, or −17 for La 5d, Sn 5s and Sn 5p. A shell may have gaps between its marks, so its centre is a mean and needn't be a level. Weight in a distant band can pull a mark far out, and the centre too.", "Densities of states are of both spins, and are converged to about 5%, except beside narrow peaks and in dips. Those at the Fermi level are averaged over about 0.1 eV, so beside a steep edge they take in its tail.", "The rest of the states lies in shells that aren't named, such as most elements' outer s, or in no orbital, as between the atoms. Most metals' empty p shells aren't projected on, so their neighbours' counts and shares take in part of that weight.", "The d shell of La is wide enough to take in part of the neighbours' states, so its weight in the filled states and at the Fermi level can be too high.", "The f shell of La is empty in the free atom, so its count is mixed in from other states, and its weight in the filled states and at the Fermi level depends much on the projection.", "These states are calculated without spin–orbit coupling, which would split Sn 5p."], "caution": "The crystal's structure or ground state is in some doubt; see the notes after the results.", "structure": {"cell": {"a": 17.397, "b": 4.99, "c": 7.198, "beta": 93.87}, "sites": [["La", "4i", 0.0153, 0, 0.2798], ["La", "4i", 0.216, 0, 0.6523], ["La", "4i", 0.3897, 0, 0.9933], ["Ag", "4i", 0.2146, 0, 0.0996], ["Sn", "4i", 0.401, 0, 0.4715]], "relaxed_in": "r²SCAN", "starting_structure": "a calculated one from the Alexandria database"}, "values": {"filled_shells": {"La 5d": {"electrons_per_atom": 2.2, "centre_eV": -1.41, "lower_mark_eV": -4.5, "upper_mark_eV": -0.2}, "La 4f": {"electrons_per_atom": 0.1, "centre_eV": -1.09, "lower_mark_eV": -4.1, "upper_mark_eV": -0.1}, "Ag 4d": {"electrons_per_atom": 9.7, "centre_eV": -5.09, "lower_mark_eV": -5.5, "upper_mark_eV": -4.7}, "Sn 5s": {"electrons_per_atom": 1.4, "centre_eV": -7.14, "lower_mark_eV": -7.7, "upper_mark_eV": -5.9}, "Sn 5p": {"electrons_per_atom": 2.8, "centre_eV": -1.86, "lower_mark_eV": -2.9, "upper_mark_eV": -0.7}}, "states_at_the_fermi_level_per_eV_per_atom": 0.83, "mean_states_per_eV_per_atom_in_ranges_from_the_fermi_level": {"−1.5 to 0 eV": 0.75, "−0.3 to 0 eV": 0.83, "0 to 0.3 eV": 0.86, "0 to 1.5 eV": 1.27}, "shares_at_the_fermi_level_percent": {"La 5d": 72, "La 4f": 7, "Sn 5p": 6, "Ag 4d": 1, "the rest": 13}, "states_at_the_fermi_level_per_eV_per_atom_of_its_element": {"La 5d": 0.99, "La 4f": 0.1, "Ag 4d": 0.051, "Sn 5s": 0.02, "Sn 5p": 0.26}}, "ground_state": {"method": "r²SCAN", "program": "our DFT code", "energy_above_hull_meV_per_atom": 87, "magnetic_order": "ferromagnetic", "kind_of_order_is_decided_in_this_method": false}, "notes_on_the_results": {"notes": ["Within 1.5 eV of the Fermi level the density of states, per eV and atom and averaged over about 0.1 eV, is highest (2.60) at the upper end of that range. Within 1.5 eV of the Fermi level it is lowest (0.50) at −1.25 eV.", "The remaining notes are on the crystal's structure and ground state.", "The magnetic order is undecided, since the lowest states are too close to rank with confidence. DFT often gives a metal weak moments that the real one lacks, so this one's may not be real."]}, "run_times": {"this_property": ["Our DFT code, r²SCAN single point with density of states, 2 runs (10 atoms, 320 k-points, 1,764-point k-mesh for the density of states, spin-polarised): 3.6 to 6.8 min each on 16 vCPUs (AMD EPYC)."]}}